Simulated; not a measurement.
{"formula": "LaScZn", "space_group": "P4/nmm", "property": "plasma frequency and Fermi velocity", "method": {"name": "r²SCAN", "program": "The DFT code and BoltzTraP2 26.3.1", "known_error": "In our tests on 28 metals, its plasma frequencies missed the measured ones by 13% in the median and were mostly too high, most of all in the magnets Fe and FeSn, at 1.7 and 2.6 times the measured."}, "notes": ["BoltzTraP2 interpolated the bands from 144 irreducible k-points. The sums over the Fermi surface are at 300 K, without spin–orbit coupling. The plasma frequency is Drude's, unscreened. All electrons are taken to have one mean free path λ, which isn't calculated. Correlations that make electrons heavier are left out."], "values": {"plasma_frequency_eV": 2.49, "rms_fermi_velocity_1e5_m_per_s": 2.82, "resistivity_times_mean_free_path_1e-16_ohm_m2": 24.7, "lowest_plasma_frequency_eV": 2.45, "highest_plasma_frequency_eV": 2.58, "resistivity_times_mean_free_path_along_best_axis_1e-16_ohm_m2": 23.6, "resistivity_times_mean_free_path_along_worst_axis_1e-16_ohm_m2": 25.3}, "structure": {"origin_choice": 2, "cell": {"a": 4.704, "c": 7.107}, "sites": [["La", "2c", 0.25, 0.25, 0.3754], ["Sc", "2a", 0.75, 0.25, 0], ["Zn", "2c", 0.25, 0.25, 0.7903]], "relaxed_in": "r²SCAN", "starting_structure": "a calculated one from the Alexandria database"}, "ground_state": {"method": "r²SCAN", "program": "dft", "energy_above_hull_meV_per_atom": 29, "magnetic_order": "none"}, "notes_on_the_results": {"notes": ["The plasma frequency is 2.45 eV in the ab plane and 2.58 along c, with a root mean square of 2.49. On their own k-mesh, these sums have 0.78 states per eV and atom at the Fermi level.", "The resistivity times λ is 25.3 × 10⁻¹⁶ Ω m² in the ab plane and 23.6 along c, with a harmonic mean of 24.7."]}, "run_times": {"this_property": ["r²SCAN single point with band energies, 2 runs (6 atoms, 294 k-points): 13 s (bands at 60 k-points) and 15 s (bands at 144 k-points) on 4 vCPUs (AMD EPYC).", "r²SCAN single point with band energies (6 atoms, 294 k-points, bands at 320 k-points): 11 s on 16 vCPUs (AMD EPYC).", "BoltzTraP2, band interpolation and Boltzmann transport, 2 runs (6 atoms): 3 s (5 bands, 60 irreducible k-points) and 4 s (6 bands, 144 irreducible k-points) on 4 vCPUs (AMD EPYC).", "Together these used 5.3 vCPU-minutes."]}}